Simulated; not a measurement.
{"formula": "Mn5Pt6Cu", "space_group": "Immm", "property": "altermagnetism and spin splitting", "method": {"name": "r²SCAN", "program": "dft", "known_error": "Its classing of a given order agreed with a second analysis for all 137 antiferromagnets in our tests, so it is as sure as the calculated order and structure."}, "notes": ["The values leave out spin–orbit coupling.", "The remaining notes are on the crystal's structure and ground state.", "r²SCAN can give a metal moments that are too large, or that the real one lacks, and can choose the wrong order.", "r²SCAN's large moments on Mn made several metals' volumes over 5% too large in our tests."], "structure": {"cell": {"a": 3.97, "b": 7.344, "c": 11.921}, "sites": [["Mn", "2a", 0, 0, 0], ["Mn", "4i", 0, 0, 0.3345], ["Mn", "4j", 0.5, 0, 0.1662], ["Pt", "4h", 0, 0.2494, 0.5], ["Pt", "8l", 0, 0.2504, 0.1666], ["Cu", "2d", 0.5, 0, 0.5]], "relaxed_in": "r²SCAN", "starting_structure": "a calculated one from the Alexandria database"}, "values": {"is_altermagnet": false, "largest_spin_moment_within_a_sphere_μB": 4.04}, "ground_state": {"method": "r²SCAN", "program": "dft", "energy_above_hull_meV_per_atom": 0, "magnetic_order": "antiferromagnetic"}, "notes_on_the_results": {"notes": ["In the calculated order, spins are opposed in all of the Mn1–Mn3 pairs at 2.81 Å and in all of the Mn2–Mn3 pairs at 2.82 Å. An element's sites are numbered as they come in the structure. The real crystal's pattern can be another.", "It isn't an altermagnet, since a translation takes one spin's atoms to the other's, which makes the two spins' bands the same at every k-point. None of the orders that were searched is one."]}}